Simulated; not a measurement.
{"formula": "La2PtGa5", "space_group": "Cmcm", "property": "relaxed structure and formation energy", "method": {"name": "r²SCAN", "program": "dft", "known_error": "On alloys and other crystals with few anions or none in our tests, it missed measured formation enthalpies by 0.05 eV per atom and volumes by 1.5% on average. Its competing phases and elements may have used any of our builds. Put on one zero, their energies agreed within 0.13 meV per atom in nine of ten, but about one magnetic run in fifty ended in another state."}, "notes": ["A learned potential took the relaxation's first steps, and DFT finished it. No distortion of lower symmetry was looked for, except any that an order of spins or orbitals brings, so the crystal may be unstable against one.", "The values with spin–orbit coupling rest on a further run, with no atom moved. All the others leave it out.", "The hull is built from a list of measured and predicted phases of these elements, in the same method. Most of those were relaxed by a learned potential and then loosely by DFT, which in a few left the potential's cell as it was.", "In our tests the cohesive energies of 22 transition metals missed by 0.4 eV per atom on average, and a compound carries its elements' errors in proportion.", "The states at the Fermi level are averaged over about 0.1 eV.", "A label such as La1 counts that element's sites, in the structure's order.", "The formation energy is relative to double hcp La, fcc Pt and α-Ga.", "Our list of phases has no other structure of this formula, so none was compared."], "structure": {"cell": {"a": 4.25, "b": 17.91, "c": 9.024}, "sites": [["La", "4a", 0, 0, 0], ["La", "4c", 0, 0.2047, 0.25], ["Pt", "4c", 0, 0.5664, 0.25], ["Ga", "4c", 0, 0.4254, 0.25], ["Ga", "8f", 0, 0.1792, 0.6115], ["Ga", "8f", 0, 0.3603, 0.513]], "relaxed_in": "r²SCAN", "before_relaxation": {"source": "a calculated one from the Alexandria database", "space_group": "Cmcm", "cell": {"a": 4.316, "b": 17.639, "c": 9.114}, "sites": [["La", "4a", 0, 0, 0], ["La", "4c", 0, 0.2025, 0.25], ["Pt", "4c", 0, 0.5654, 0.25], ["Ga", "4c", 0, 0.4218, 0.25], ["Ga", "8f", 0, 0.1846, 0.6092], ["Ga", "8f", 0, 0.3578, 0.515]]}}, "values": {"formation_energy_eV_per_atom": -0.796, "energy_above_hull_meV_per_atom": 88, "cohesive_energy_eV_per_atom": 4.26, "band_gap_eV": 0.0, "states_at_fermi_level_per_eV_per_atom": 0.31, "unenhanced_sommerfeld_coefficient_mJ_per_K2_per_mol_of_atoms": 0.72, "density_g_per_cm3": 7.94, "volume_Å3_per_atom": 21.47, "magnetic_order": "none", "formation_energy_with_spin_orbit_eV_per_atom": -0.79, "band_gap_with_spin_orbit_eV": 0.0, "states_at_fermi_level_with_spin_orbit_per_eV_per_atom": 0.31, "dimensions_of_bonding": 3, "is_polar": false, "nearest_neighbours_Å": {"Ga–Ga": 2.5, "Pt–Ga": 2.51, "La–Ga": 3.23}, "neighbours": {"La1": "10 Ga (4 at 3.29, 2 at 3.36 and 4 at 3.38 Å) and 4 Pt at 3.32 Å", "La2": "12 Ga (8 at 3.23, 2 at 3.29 and 2 at 3.66 Å) and 2 Pt at 3.26 Å", "Pt": "3 Ga (2 at 2.51 and 1 at 2.53 Å) and 6 La (2 at 3.26 and 4 at 3.32 Å)", "Ga1": "1 Pt at 2.53 Å, 6 Ga (2 at 2.65 and 4 at 3.10 Å) and 4 La at 3.38 Å", "Ga2": "6 Ga (3 at 2.50 to 2.51 and 3 at 3.10 to 3.36 Å) and 4 La (2 at 3.23, 1 at 3.29 and 1 at 3.36 Å)", "Ga3": "3 Ga (2 at 2.51 and 1 at 2.65 Å), 1 Pt at 2.51 Å and 5 La (2 at 3.23, 2 at 3.29 and 1 at 3.66 Å) [1 more Ga at 3.36 Å]"}, "lowest_mixture_of_other_formulas": [{"formula": "LaPtGa3", "space_group": "Cmcm", "share_of_atoms": 0.625, "formation_energy_eV_per_atom": -0.922, "structure_is_by_analogy": true}, {"formula": "LaGa2", "space_group": "P6/mmm", "share_of_atoms": 0.375, "formation_energy_eV_per_atom": -0.819, "structure_is_from": "the Materials Project"}], "energy_above_that_mixture_meV_per_atom": 88}, "notes_on_the_results": {"notes": ["No lower state came from starting with parallel or opposed spins."]}, "run_times": {"relaxation_and_ground_state": ["The learned potential PET-MAD, first guess at the structure, which DFT may not use (16 atoms): 15 s on 4 vCPUs (AMD EPYC).", "r²SCAN single point, 3 runs (16 atoms): from 14 s (120 k-points, light settings) to 22 s (48 k-points, spin-polarised) on 4 vCPUs (AMD EPYC), summing to 51 s.", "r²SCAN single point, 9 runs: from 8 s (16 atoms, 120 k-points, spin-polarised, light settings) to 69 s (32 atoms, 72 k-points, spin-polarised, light settings) on 16 vCPUs, summing to 3.0 min.", "r²SCAN relaxation (16 atoms, 108 k-points, 6 steps): 16 s on 16 vCPUs (AMD EPYC).", "r²SCAN single point with band energies (16 atoms, 160 k-points, bands at 134 k-points): 45 s on 16 vCPUs (Intel Xeon).", "r²SCAN single point with density of states (16 atoms, 80 k-points, 640-point k-mesh for the density of states): 16 s on 16 vCPUs (AMD EPYC).", "r²SCAN+SOC single point with density of states (16 atoms, 80 k-points, 640-point k-mesh for the density of states): 2.5 min on 16 vCPUs (Intel Xeon).", "Together these used 1.9 vCPU-hours."]}}